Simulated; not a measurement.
{"step": "Si2H6* → SiH3SiH2* + H*", "face": "CsCl-type RuSi(110)", "about": "Part of a network of reactions for the thermal atomic layer deposition of RuSi on itself. The slab was cut from the crystal at rev-vdW-DF2's lattice (a = 2.931 Å), and is 6.3 Å thick, with its lowest 50% of atoms held and Ru and Si outermost. In rev-vdW-DF2 it had the lowest surface energy of 8 endings of 5 low-index faces that aren't polar, each in its smallest cell, at chemical potentials midway between those of the film's equilibria with its two neighbouring solids. In rev-vdW-DF2's tests of this slab with Cl, CO and an adatom, a finer k-mesh than the energies' moved an energy of adsorption by up to 0.03 eV (1.5%), a wider cell (where the site was the same) by 0.02 eV (1.1%), and more held layers by 0.04 eV (2.2%), where the percentages are of those energies' mean size. The film is taken to be this form of the crystal, though it may grow in another, or be amorphous.", "method": "Plane-wave PAW DFT in our DFT code. rev-vdW-DF2 made the structures and vibrations, from starts that learned potentials proposed, and r²SCAN+rVV10, optB88-vdW and RPBE are single points on those structures. optB88-vdW is close kin to rev-vdW-DF2, so their agreement shows little, and RPBE has no dispersion, so it binds large fragments too weakly. A star marks what is adsorbed. Each fragment is alone in its cell on a clean face, where a film that grows is crowded and rough. Energies are electronic, with no zero-point energy unless they say so. The slab is Ru32Si32, with its lowest 32 atoms held, in a cell of 0.97 nm² by 22.5 Å, with a dipole correction. Its k-mesh is 2×2 shifted for structures and 3×3 for energies, which are extrapolated from a Gaussian smearing of 0.2 eV. Each energy had a search for lower electronic states. rev-vdW-DF2's also tested for a magnet, and the other methods have spin only where it found one. Wavenumbers are with the slab held still, so by the reduced mass the stretch of a bond to one of its atoms is too low, by up to about half where that atom is much the lighter. Reactants and products are each at their lowest found, and apart, from runs that aren't among those timed here. For a metal complex that any cycle doses, a whole silane, H2, O2, O3 and N2O, that is only among the forms in which it lands from the gas. Free molecules and solids were relaxed in rev-vdW-DF2 too, in cells and meshes of their own, and each method has one cutoff for them and the slab. Atoms count as bonded within 1.22 times the sum of their covalent radii plus 0.1 Å, and hollows of different stacking aren't told apart.", "search": "The learned potential PET-MAD began 18 scans and 40 guesses with the bonds half made, and refined the lowest, which it also tried at 24 other places. Another learned potential climbed from 32 copies of the lowest tops. DFT tried 3 of the lowest paths, and a lower one may exist. Moves between sites and conformers are taken to be faster than the step. One calculator jumped between all these structures, which is the likely cause of any warning on its trajectory's energy.", "known_errors": ["Against 15 barriers of small molecules on Ru, Rh, Ir and NiAl, derived from measurements (three are those of functionals that match molecular beams, one of them RPBE), the mean absolute error was 0.41 eV (46% of the mean size) in rev-vdW-DF2, 0.50 (55%) in r²SCAN+rVV10, 0.35 (39%) in optB88-vdW and 0.16 (18%) in RPBE. On average rev-vdW-DF2 put the 7 from the gas 0.56 eV (77%) too low, the 5 splittings on the surface 0.29 eV (31%) too low and the 3 recombinations 0.28 eV (22%) too high. In rev-vdW-DF2, 29 differences between them of over 0.2 eV (0.87 on average) were 58% off, and 86% had the right sign. So rev-vdW-DF2 missed our pass mark (0.2 eV and 25%, with differences under 50% off and 85% right in sign). RPBE met it. Trends between faces are barely tested. No measured case had a halogen, a precursor or a large ligand, or was on Mo or a silicide.", "A random 162 steps were searched again on PET-MAD alone, about three times as hard and from another seed. In rev-vdW-DF2 its top was over 0.1 eV lower (about 14% of a typical barrier) in 24, and that much higher in 11. Only 10 of the lower ones were converged saddles that lead to the products, and those were at most 0.5 eV lower.", "As a test of the program alone, VASP made r²SCAN+rVV10 single points on the same structures for 1099 steps of smaller fragments without spin. Its barriers differed from our DFT code's by a mean 0.004 eV (0.6% of their mean size), and by at most 0.03."], "outcome": "The top is a saddle that was converged on DFT's forces, with a negative curvature along its mode. DFT relaxations from its two sides gave the structures before and after it. Those could stop at 0.05 eV/Å, so either may be a shelf and no true minimum.", "top_above_the_reactants_eV": {"rev-vdW-DF2": 0.52, "r²SCAN+rVV10": 0.6, "optB88-vdW": 0.53, "RPBE": 0.57, "range": "0.08 eV, 14% of their mean size (0.08 eV without RPBE)"}, "top_above_the_free_molecule_eV": {"rev-vdW-DF2": -2.32, "r²SCAN+rVV10": -2.54, "optB88-vdW": -2.01, "RPBE": -1.2, "range": "1.34 eV, 66% of their mean size (0.53 eV without RPBE)", "signs": "agree"}, "rates": {"about": "By transition-state theory, at kT/h over the highest in free energy of the top and the two sides, with no tunnelling, diffusion or count of equivalent paths. Where two fragments meet, a constant is per site, and is to be multiplied by both coverages. The adsorbate's atoms vibrate harmonically on a rigid slab, with imaginary modes and those under 50 cm⁻¹ raised to that, which understates the entropy of what is loosely bound.", "°C": [200, 300, 400], "forward": {"rev-vdW-DF2_zero_point_change_to_the_top_eV": -0.11, "rev-vdW-DF2_prefactor_over_the_top_at_300_°C_per_s": "6.2e+13", "log10_rate_constant_per_s": {"rev-vdW-DF2": [9.3, 10.2, 10.8], "r²SCAN+rVV10": [8.4, 9.4, 10.2], "optB88-vdW": [9.1, 10.0, 10.7], "RPBE": [8.8, 9.7, 10.4], "range": [0.9, 0.8, 0.6], "range_without_RPBE": [0.9, 0.8, 0.6]}}, "backward": {"rev-vdW-DF2_zero_point_change_to_the_top_eV": -0.06, "rev-vdW-DF2_prefactor_over_the_top_at_300_°C_per_s": "3.1e+13", "log10_rate_constant_per_s": {"rev-vdW-DF2": [9.8, 10.5, 11.0], "r²SCAN+rVV10": [9.6, 10.3, 10.9], "optB88-vdW": [9.5, 10.2, 10.8], "RPBE": [9.5, 10.2, 10.8], "range": [0.3, 0.3, 0.2], "range_without_RPBE": [0.3, 0.3, 0.2]}}, "from_the_gas": {"about": "Of an ideal gas that is trapped at every collision, and then either leaves or takes this step, on 15 sites a nm².", "collisions_per_site_and_s_at_10_Pa": [10000.0, 9300.0, 8600.0], "log10_chance_per_collision": {"rev-vdW-DF2": [0.0, 0.0, 0.0], "r²SCAN+rVV10": [0.0, 0.0, 0.0], "optB88-vdW": [0.0, 0.0, 0.0], "RPBE": [0.0, 0.0, 0.0], "range": [0.0, 0.0, 0.0], "range_without_RPBE": [0.0, 0.0, 0.0]}}}, "in_rev-vdW-DF2": {"apart": {"Si2H6*": "Si to 2 Ru (×2); H to 1 Ru (×2)", "H*": "H to 1 Ru", "SiH3SiH2*": "Si to 2 Ru and 2 Si; Si to 2 Ru; H to 1 Ru"}, "along_the_path": {"before": {"eV_against_the_top_on_the_structures_mesh": -0.51, "parting_Si1–H3_Å": 1.73, "bonded": "Si to 2 Ru (×2); H to 1 Ru (×2)"}, "top": {"eV_against_the_top_on_the_structures_mesh": 0.0, "parting_Si1–H3_Å": 3.38, "bonded": "Si to 2 Ru and 1 Si; H to 1 Ru (×2); Si to 2 Ru"}, "after": {"eV_against_the_top_on_the_structures_mesh": -0.25, "parting_Si1–H3_Å": 4.26, "bonded": "Si to 2 Ru and 1 Si; H to 1 Ru (×2); Si to 2 Ru"}}, "at_the_top": {"bonds_to_the_slab_Å": {"Si1–Ru(s)": [2.44, 2.46], "Si1–Si(s)": [2.9], "H3–Ru(s)": [1.72], "Si5–Ru(s)": [2.41, 2.58], "H7–Ru(s)": [1.72]}, "own_bonds_Å": {"Si1–H2": 1.5, "Si1–H4": 1.5, "Si1–Si5": 2.9, "Si5–H6": 1.5, "Si5–H7": 1.72, "Si5–H8": 1.5}, "bader_charge_e": 0.26, "bader_charges_e": {"Si1": 1.57, "H2": -0.64, "H3": -0.18, "H4": -0.64, "Si5": 1.87, "H6": -0.64, "H7": -0.43, "H8": -0.64}, "work_function_eV": {"clean": 5.14, "with_it": 5.1}, "d_band_centre_of_the_bonded_atoms_when_clean_eV": -1.33, "largest_move_of_a_slab_atom_Å": 0.23, "wavenumbers_cm-1": "498i 35 96 105 172 229 306 317 366 473 509 522 578 640 667 930 954 1101 1501 1589 2083 2089 2113 2118", "structure_Å": "Si1 0.00 0.00 1.96; H2 -0.92 0.75 2.89; H3 1.47 2.94 1.19; H4 1.01 -0.67 2.85; Si5 -1.70 -2.34 2.05; H6 -0.75 -3.08 2.94; H7 -2.67 -3.72 1.70; H8 -2.71 -1.69 2.94; Si(s) 1.75 -1.17 -0.04; Ru(s) 0.76 1.12 -0.06; Ru(s) -0.94 -1.24 0.05; Ru(s) 2.42 3.50 -0.13; Ru(s) -2.60 -3.61 -0.01"}}, "doubts": ["Some of these results are doubtful; see the notes after them."], "notes_on_the_results": {"doubts": ["SiH3SiH2* is 0.63 eV higher in rev-vdW-DF2 in the lowest pose found with no bond past the usual limit.", "On PET-MAD the molecule broke as it landed in 32 of 40 tries, so it probably also has a faster way to split than this one."]}, "run_times": ["a search for a fragment's poses with the learned potential PET-MAD (72 atoms): 243 s on 16 vCPUs (AMD EPYC).", "a search for a step's saddles with the learned potential PET-MAD (72 atoms): 737 s on 16 vCPUs (AMD EPYC).", "rev-vdW-DF2 search for a saddle and its ends in our DFT code, with the learned potential PET-MAD choosing the steps, 2 runs (72 atoms): 384 to 1,518 s each on 16 vCPUs (AMD EPYC).", "rev-vdW-DF2 relaxation of a slab in our DFT code (64 atoms): 22 s on 16 vCPUs (AMD EPYC).", "rev-vdW-DF2 single point on a slab in our DFT code, with a search for lower electronic states, 3 runs (64 to 72 atoms): 13 to 252 s each on 16 vCPUs (AMD EPYC).", "r²SCAN+rVV10 single point on a slab in our DFT code, with a search for lower electronic states, 2 runs (64 to 72 atoms): 57 to 133 s each on 16 vCPUs (AMD EPYC).", "optB88-vdW single point on a slab in our DFT code, with a search for lower electronic states, 2 runs (64 to 72 atoms): 25 to 44 s each on 16 vCPUs (AMD EPYC).", "RPBE single point on a slab in our DFT code, with a search for lower electronic states, 2 runs (64 to 72 atoms): 15 to 35 s each on 16 vCPUs (AMD EPYC).", "searches for saddles and their ends with a learned potential, and not DFT (72 atoms): 9 s on one shared H100.", "rev-vdW-DF2 force constants of an adsorbate by finite differences in our DFT code, 2 runs (72 atoms): 246 to 286 s each on 16 vCPUs (AMD EPYC)."]}